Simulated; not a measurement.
{"formula": "Ti3Mo2", "space_group": "I4/mmm", "property": "relaxed structure and formation energy", "method": {"name": "r²SCAN", "program": "dft", "known_error": "On alloys and other crystals with few anions or none in our tests, it missed measured formation enthalpies by 0.05 eV per atom and volumes by 1.5% on average. Its competing phases and elements may have used any of our builds. Put on one zero, their energies agreed within 0.13 meV per atom in nine of ten, but about one magnetic run in fifty ended in another state."}, "notes": ["A learned potential took the relaxation's first steps, and DFT finished it. No distortion of lower symmetry was looked for, except any that an order of spins or orbitals brings, so the crystal may be unstable against one.", "The hull is built from a list of measured and predicted phases of these elements, in the same method. Most of those were relaxed by a learned potential and then loosely by DFT, which in a few left the potential's cell as it was.", "In our tests the cohesive energies of 22 transition metals missed by 0.4 eV per atom on average, and a compound carries its elements' errors in proportion.", "The states at the Fermi level are averaged over about 0.1 eV.", "A label such as Ti1 counts that element's sites, in the structure's order.", "The formation energy is relative to ω-Ti (lower in r²SCAN than its usual form) and bcc Mo."], "caution": "Some of these results are doubtful; see the notes after them.", "structure": {"cell": {"a": 3.221, "c": 15.619}, "sites": [["Ti", "2a", 0, 0, 0], ["Ti", "4e", 0, 0, 0.1896], ["Mo", "4e", 0, 0, 0.3976]], "relaxed_in": "r²SCAN", "before_relaxation": {"source": "a calculated one from the Alexandria database", "space_group": "I4/mmm", "cell": {"a": 3.228, "c": 15.621}, "sites": [["Ti", "2a", 0, 0, 0], ["Ti", "4e", 0, 0, 0.1908], ["Mo", "4e", 0, 0, 0.3974]]}}, "values": {"formation_energy_eV_per_atom": -0.024, "energy_above_hull_meV_per_atom": 77, "cohesive_energy_eV_per_atom": 5.09, "band_gap_eV": 0.0, "states_at_fermi_level_per_eV_per_atom": 1.42, "unenhanced_sommerfeld_coefficient_mJ_per_K2_per_mol_of_atoms": 3.34, "density_g_per_cm3": 6.87, "volume_Å3_per_atom": 16.21, "magnetic_order": "ferromagnetic", "kind_of_order_is_decided_in_this_method": false, "net_moment_μB_per_formula_unit": 0.58, "dimensions_of_bonding": 3, "is_polar": false, "nearest_neighbours_Å": {"Ti–Mo": 2.65}, "neighbours": {"Ti1": "8 Mo at 2.78 Å and 6 Ti (2 at 2.96 and 4 at 3.22 Å)", "Ti2": "5 Mo (4 at 2.65 and 1 at 3.25 Å) and 9 Ti (5 at 2.96 and 4 at 3.22 Å)", "Mo": "9 Ti (4 at 2.65, 4 at 2.78 and 1 at 3.25 Å) and 5 Mo (1 at 3.20 and 4 at 3.22 Å)"}, "lowest_mixture_of_other_formulas": [{"formula": "Ti2Mo", "space_group": "C2/m", "share_of_atoms": 0.8, "formation_energy_eV_per_atom": -0.087, "structure_is_by_analogy": true}, {"formula": "TiMo2", "space_group": "I4/mmm", "share_of_atoms": 0.2, "formation_energy_eV_per_atom": -0.147, "structure_is_from": "OQMD"}], "energy_above_that_mixture_meV_per_atom": 75}, "measured": ["Measured on Ti0.6Mo0.4 (alloy, Im-3m): Sommerfeld coefficient 6.1 mJ/(K²·mol of atoms) (quenched, nominal composition, low-temperature specific heat)."], "notes_on_the_results": {"notes": ["In a separate calculation of its elastic constants at 0 K, a strain lowered the structure's energy, so it came out mechanically unstable. These values are for it undistorted.", "The crystal lies 77 meV per atom above another structure of this formula, one built by analogy with a form of Ti₃VMo, in space group R-3m. That structure has a formation energy of −0.101 eV per atom and 16.2 Å³ per atom, and is listed with 5 atoms in its primitive cell. On its own mesh of k-points, that structure's gap is zero in r²SCAN.", "The relaxed crystal is itself among the listed phases, one from Alexandria.", "The magnetic order is undecided, since the lowest states are too close to rank with confidence. DFT often gives a metal weak moments that the real one lacks, so this one's may not be real."]}, "run_times": {"relaxation_and_ground_state": ["The learned potential PET-MAD, first guess at the structure, which DFT may not use (5 atoms): 24 s on 4 vCPUs (Intel Xeon).", "r²SCAN single point, 15 runs: from 4 s (5 atoms, 512 k-points, light settings) to 1.9 min (10 atoms, 288 k-points, spin-polarised, light settings) on 4 vCPUs, summing to 6.1 min.", "r²SCAN relaxation, 3 runs: from 19 s (5 atoms, 1,024 k-points, 5 steps) to 61 s (10 atoms, 512 k-points, spin-polarised, 4 steps) on 4 vCPUs (Intel Xeon 6975P-C), summing to 1.7 min.", "r²SCAN single point with band energies (5 atoms, 1,024 k-points, bands at 255 k-points, spin-polarised): 42 s on 4 vCPUs (Intel Xeon 6975P-C).", "Together these used 36 vCPU-minutes."]}}